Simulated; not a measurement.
{"series": "Wet etching of MoO₂(OH)–OMoO₂OH, with 4 further water molecules", "what_changes": "the etchant", "about": "These values are gathered from the members' own records, and the series may have further members that aren't given here. A pair of members is compared in the methods that have both. The methods disagree on it if two put it in opposite orders, each by more than any stated margin, and it's otherwise too close to tell if one is within that margin. Signs are counted likewise. A percentage is null where the mean size is within the margin. Agreement between methods doesn't show that they're right.", "quantities": [{"quantity": "the free-energy barrier at 25 °C, in kJ/mol, as the largest rise from the separate reactants, their complex or an intermediate", "methods_and_checks": ["Each cluster is a free molecule, whose name gives the bond that breaks after a dash, or as atoms 1 and 2 of its SMILES, and one step's rate isn't a film's etch rate. The functionals' values are def2-TZVPD single points by PySCF 2.15.1, in SMD water unless another continuum is named, on B3LYP-D4's structures, which a learned potential proposed, and with B3LYP-D4's vibrations. Any CCSD(T) is Psi4 1.11's DLPNO, with MP2's correction to the basis limit and ωB97M-V's solvation. The separate reactants are the cluster alone, and the etchant with its waters, each at 1 mol/L but for water, which is pure. Every method's barrier is along the path whose top is the lowest found by ωB97M-V, though it may start from a minimum beside that path, and every method's highest free energy is on that same path, which needn't be the lowest by the other methods. These calculations missed their check against measurements. ωB97M-V's barriers are 13 kJ/mol (17%) off on average for molecules in water, and order 49 of 53 clearly different pairs rightly, but its differences are about as far off as the measured ones are large. Against films' etch rates it's 27 kJ/mol (30%) off for Si, Ge and their compounds, and 44 (54%) too low for metals' oxides. It orders only 24 of 35 clear pairs of films rightly, and wrongly makes nitride faster than silica in dilute HF, and Ge slower than Si in H₂O₂.", "A metal starts with at most four neighbours here, fewer than it has in many solids, and so may react far more easily than its film. Its levels include its uptake of water, which is taken to be fast, so they aren't like for like with a nonmetal's. It can take up only the case's own few waters, which it shares with any second metal, so it may still have too few.", {"for": ["OH⁻", "H₃O⁺ (hydrolysis)"], "about": "Water's own path also runs in such a bath, so a barrier above water's doesn't mean that this etchant slows the step."}], "members": [{"member": "water", "note": "Hydrolysis.", "ωB97M-V": 29.7, "PBE0-D3(BJ)": 18.9, "r²SCAN-D4": 16.8, "LC-ωPBE-D3(BJ)": 24.7, "ωB97M-V in C-PCM": 34.4}, {"member": "OH⁻", "note": "Hydrolysis.", "ωB97M-V": 38.1, "PBE0-D3(BJ)": 57.8, "r²SCAN-D4": 48.8, "LC-ωPBE-D3(BJ)": 43.0, "ωB97M-V in C-PCM": 22.8}, {"member": "H₃O⁺ (hydrolysis)", "note": "Hydrolysis.", "ωB97M-V": 42.8, "PBE0-D3(BJ)": 65.5, "r²SCAN-D4": 48.4, "LC-ωPBE-D3(BJ)": 48.2, "ωB97M-V in C-PCM": 31.3}, {"member": "HF", "note": "Binding first.", "ωB97M-V": 55.1, "PBE0-D3(BJ)": 50.3, "r²SCAN-D4": 40.6, "LC-ωPBE-D3(BJ)": 54.4, "ωB97M-V in C-PCM": 53.7}, {"member": "F⁻", "note": "Binding first.", "ωB97M-V": 41.3, "PBE0-D3(BJ)": 27.7, "r²SCAN-D4": 28.5, "LC-ωPBE-D3(BJ)": 40.0, "ωB97M-V in C-PCM": 48.6}, {"member": "HF₂⁻", "note": "Binding first.", "ωB97M-V": 27.1, "PBE0-D3(BJ)": 27.5, "r²SCAN-D4": 28.0, "LC-ωPBE-D3(BJ)": 26.3, "ωB97M-V in C-PCM": 37.5}, {"member": "H₃PO₄", "note": "Binding first.", "ωB97M-V": 45.0, "r²SCAN-D4": 40.1, "LC-ωPBE-D3(BJ)": 43.2, "ωB97M-V in C-PCM": 58.2}]}, {"quantity": "the path's highest free energy above the separate reactants at 25 °C, in kJ/mol", "methods_and_checks": ["Each cluster is a free molecule, whose name gives the bond that breaks after a dash, or as atoms 1 and 2 of its SMILES, and one step's rate isn't a film's etch rate. The functionals' values are def2-TZVPD single points by PySCF 2.15.1, in SMD water unless another continuum is named, on B3LYP-D4's structures, which a learned potential proposed, and with B3LYP-D4's vibrations. Any CCSD(T) is Psi4 1.11's DLPNO, with MP2's correction to the basis limit and ωB97M-V's solvation. The separate reactants are the cluster alone, and the etchant with its waters, each at 1 mol/L but for water, which is pure. Every method's barrier is along the path whose top is the lowest found by ωB97M-V, though it may start from a minimum beside that path, and every method's highest free energy is on that same path, which needn't be the lowest by the other methods. These calculations missed their check against measurements. ωB97M-V's barriers are 13 kJ/mol (17%) off on average for molecules in water, and order 49 of 53 clearly different pairs rightly, but its differences are about as far off as the measured ones are large. Against films' etch rates it's 27 kJ/mol (30%) off for Si, Ge and their compounds, and 44 (54%) too low for metals' oxides. It orders only 24 of 35 clear pairs of films rightly, and wrongly makes nitride faster than silica in dilute HF, and Ge slower than Si in H₂O₂.", "A metal starts with at most four neighbours here, fewer than it has in many solids, and so may react far more easily than its film. Its levels include its uptake of water, which is taken to be fast, so they aren't like for like with a nonmetal's. It can take up only the case's own few waters, which it shares with any second metal, so it may still have too few.", {"for": ["OH⁻", "H₃O⁺ (hydrolysis)"], "about": "Water's own path also runs in such a bath, so a barrier above water's doesn't mean that this etchant slows the step."}], "members": [{"member": "water", "ωB97M-V": 22.8, "PBE0-D3(BJ)": 15.6, "r²SCAN-D4": -0.3, "LC-ωPBE-D3(BJ)": 20.0, "ωB97M-V in C-PCM": 13.1}, {"member": "OH⁻", "ωB97M-V": -49.3, "PBE0-D3(BJ)": -52.3, "r²SCAN-D4": -62.9, "LC-ωPBE-D3(BJ)": -44.6, "ωB97M-V in C-PCM": -87.9}, {"member": "H₃O⁺ (hydrolysis)", "ωB97M-V": 42.8, "PBE0-D3(BJ)": 65.5, "r²SCAN-D4": 48.4, "LC-ωPBE-D3(BJ)": 48.2, "ωB97M-V in C-PCM": 23.9}, {"member": "HF", "ωB97M-V": 25.4, "PBE0-D3(BJ)": 31.1, "r²SCAN-D4": 5.3, "LC-ωPBE-D3(BJ)": 27.4, "ωB97M-V in C-PCM": 9.1}, {"member": "F⁻", "ωB97M-V": 6.2, "PBE0-D3(BJ)": -5.2, "r²SCAN-D4": -21.1, "LC-ωPBE-D3(BJ)": 10.0, "ωB97M-V in C-PCM": -24.1}, {"member": "HF₂⁻", "ωB97M-V": 10.9, "PBE0-D3(BJ)": -6.6, "r²SCAN-D4": -16.5, "LC-ωPBE-D3(BJ)": 11.3, "ωB97M-V in C-PCM": -10.2}, {"member": "H₃PO₄", "ωB97M-V": 25.3, "r²SCAN-D4": 12.5, "LC-ωPBE-D3(BJ)": 18.2, "ωB97M-V in C-PCM": 18.8}]}, {"quantity": "the free energy of the whole reaction with the neutral reagent, between separate molecules with no explicit water at 25 °C, in kJ/mol", "methods_and_checks": ["Each cluster is a free molecule, whose name gives the bond that breaks after a dash, or as atoms 1 and 2 of its SMILES, and one step's rate isn't a film's etch rate. The functionals' values are def2-TZVPD single points by PySCF 2.15.1, in SMD water unless another continuum is named, on B3LYP-D4's structures, which a learned potential proposed, and with B3LYP-D4's vibrations. Any CCSD(T) is Psi4 1.11's DLPNO, with MP2's correction to the basis limit and ωB97M-V's solvation. The separate reactants are the cluster alone, and the etchant with its waters, each at 1 mol/L but for water, which is pure.", "Against eight measured equilibria, ωB97M-V's net reactions are 28 kJ/mol (109%) too favourable for the four in which HF replaces a borate's OH, and 6 (47%) off on average for the rest.", {"for": ["HF"], "about": "Against the NBS tables (Wagman et al., J. Phys. Chem. Ref. Data 11, Suppl. 2, 1982), ωB97M-V in SMD hydrates a lone HF 14 kJ/mol (43%) too weakly, and a water 4 kJ/mol (16%) too strongly, which by itself makes the side with HF too high."}], "members": [{"member": "water", "ωB97M-V": 1.7, "PBE0-D3(BJ)": 5.8, "r²SCAN-D4": 2.4, "LC-ωPBE-D3(BJ)": 6.6, "CCSD(T)": 15.6, "ωB97M-V in C-PCM": -2.0}, {"member": "HF", "ωB97M-V": -15.1, "PBE0-D3(BJ)": -8.4, "r²SCAN-D4": -15.9, "LC-ωPBE-D3(BJ)": -12.6, "CCSD(T)": 0.5, "ωB97M-V in C-PCM": -13.3}, {"member": "H₃PO₄", "ωB97M-V": 11.1, "PBE0-D3(BJ)": 13.2, "r²SCAN-D4": 13.8, "LC-ωPBE-D3(BJ)": 11.1, "CCSD(T)": 18.6, "ωB97M-V in C-PCM": 16.7}], "agreement": {"margin": 4.0, "all methods": {"on_each_member's_sign": {"agree": 1, "disagree": 0, "too_close_to_tell": 2}, "on_each_pair's_order": {"agree": 2, "disagree": 0, "too_close_to_tell": 1}}, "PBE0-D3(BJ) against ωB97M-V": {"on_each_member's_sign": {"agree": 2, "disagree": 0, "too_close_to_tell": 1}, "on_each_pair's_order": {"agree": 3, "disagree": 0}, "mean_difference": 4.3, "mean_absolute_difference_as_percent_of_the_mean_size": 46.2, "mean_absolute_difference_in_changes_between_members_as_percent_of_their_mean_size": 17.6}, "r²SCAN-D4 against ωB97M-V": {"on_each_member's_sign": {"agree": 2, "disagree": 0, "too_close_to_tell": 1}, "on_each_pair's_order": {"agree": 3, "disagree": 0}, "mean_difference": 0.867, "mean_absolute_difference_as_percent_of_the_mean_size": 15.1, "mean_absolute_difference_in_changes_between_members_as_percent_of_their_mean_size": 13.4}, "LC-ωPBE-D3(BJ) against ωB97M-V": {"on_each_member's_sign": {"agree": 2, "disagree": 0, "too_close_to_tell": 1}, "on_each_pair's_order": {"agree": 3, "disagree": 0}, "mean_difference": 2.47, "mean_absolute_difference_as_percent_of_the_mean_size": 26.5, "mean_absolute_difference_in_changes_between_members_as_percent_of_their_mean_size": 18.7}, "CCSD(T) against ωB97M-V": {"on_each_member's_sign": {"agree": 1, "disagree": 0, "too_close_to_tell": 2}, "on_each_pair's_order": {"agree": 2, "disagree": 0, "too_close_to_tell": 1}, "mean_difference": 12.3, "mean_absolute_difference_as_percent_of_the_mean_size": 132.6, "mean_absolute_difference_in_changes_between_members_as_percent_of_their_mean_size": 30.9}, "ωB97M-V in C-PCM against ωB97M-V": {"on_each_member's_sign": {"agree": 2, "disagree": 0, "too_close_to_tell": 1}, "on_each_pair's_order": {"agree": 3, "disagree": 0}, "mean_difference": 1.23, "mean_absolute_difference_as_percent_of_the_mean_size": 39.8, "mean_absolute_difference_in_changes_between_members_as_percent_of_their_mean_size": 35.5}}}]}